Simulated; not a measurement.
{"formula": "HfNiAl2", "space_group": "P4/mmm", "property": "Bader charges", "method": {"name": "r²SCAN, with Bader's analysis of the density", "program": "our DFT code", "known_error": "In our tests on over 100 crystals, our DFT code's and VASP's mean charges of an element differed by 0.01 e in the median, and by about 0.3 e at most, in perchlorates, where our DFT code's match a calculation with all the electrons."}, "notes": ["A Bader charge is not an oxidation state: in a salt it's usually smaller, and in an alloy it also counts how the atoms share the space.", "Our own script averages the atoms' charges, and gives any maximum of the density on a bond between two like atoms of a non-metal or metalloid to those atoms.", "Electrons between the atoms, as in an electride, count as an atom's unless the density has a maximum there.", "The values leave out spin–orbit coupling."], "structure": {"cell": {"a": 2.939, "c": 6.957}, "sites": [["Hf", "1a", 0, 0, 0], ["Ni", "1b", 0, 0, 0.5], ["Al", "2h", 0.5, 0.5, 0.2999]], "relaxed_in": "r²SCAN", "starting_structure": "a calculated one from the Alexandria database"}, "values": {"mean_charges_e": {"Hf": 0.6, "Ni": -2.02, "Al": 0.71}, "mean_basin_volumes_Å3": {"Hf": 17.4, "Ni": 19.5, "Al": 11.6}}, "ground_state": {"method": "r²SCAN", "program": "our DFT code", "energy_above_hull_meV_per_atom": 100, "magnetic_order": "none"}, "notes_on_the_results": {"notes": ["The remaining notes are on the crystal's structure and ground state.", "Another structure of this formula, one from Alexandria in space group Cmcm, lies 80 meV per atom below the crystal."]}, "run_times": {"this_property": ["Our DFT code, r²SCAN single point with Bader charges (4 atoms, 3,388 k-points): 22 s on 4 vCPUs (Intel Xeon)."]}}